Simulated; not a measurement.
{"formula": "Ba5Sn4", "space_group": "C2/m", "property": "relaxed structure and formation energy", "method": {"name": "r²SCAN", "program": "dft", "known_error": "On alloys and other crystals with few anions or none in our tests, it missed measured formation enthalpies by 0.05 eV per atom and volumes by 1.5% on average. Its competing phases and elements may have used any of our builds. Put on one zero, their energies agreed within 0.13 meV per atom in nine of ten, but about one magnetic run in fifty ended in another state."}, "notes": ["A learned potential took the relaxation's first steps, and DFT finished it. No distortion of lower symmetry was looked for, except any that an order of spins or orbitals brings, so the crystal may be unstable against one.", "The values with spin–orbit coupling rest on a further run, with no atom moved. All the others leave it out.", "The hull is built from a list of measured and predicted phases of these elements, in the same method. Most of those were relaxed by a learned potential and then loosely by DFT, which in a few left the potential's cell as it was.", "The states at the Fermi level are averaged over about 0.1 eV.", "A label such as Ba1 counts that element's sites, in the structure's order.", "The formation energy is relative to bcc Ba and grey Sn.", "Our list of phases has no other structure of this formula, so none was compared.", "r²SCAN puts grey tin, the reference for Sn, about 0.1 eV per atom too far below white tin, the metal (against the real difference in Mehl et al., arXiv:2010.07168). So a metal's formation energy can be about 0.1 eV too high for each Sn atom, as our fit to measured intermetallics also finds, with a wide scatter. That changes its energy above the hull only where elemental Sn is a competing phase."], "structure": {"cell": {"a": 12.44, "b": 5.437, "c": 11.889, "beta": 112.76}, "sites": [["Ba", "2a", 0, 0, 0], ["Ba", "4i", 0.0963, 0, 0.3964], ["Ba", "4i", 0.2439, 0, 0.8242], ["Sn", "4i", 0.3882, 0, 0.3881], ["Sn", "4i", 0.4473, 0, 0.1686]], "relaxed_in": "r²SCAN", "before_relaxation": {"source": "a calculated one from the Alexandria database", "space_group": "C2/m", "cell": {"a": 12.575, "b": 5.437, "c": 11.898, "beta": 112.74}, "sites": [["Ba", "2a", 0, 0, 0], ["Ba", "4i", 0.097, 0, 0.3953], ["Ba", "4i", 0.2446, 0, 0.825], ["Sn", "4i", 0.3881, 0, 0.3885], ["Sn", "4i", 0.4476, 0, 0.1679]]}}, "values": {"formation_energy_eV_per_atom": -0.795, "energy_above_hull_meV_per_atom": 27, "cohesive_energy_eV_per_atom": 3.38, "band_gap_eV": 0.0, "states_at_fermi_level_per_eV_per_atom": 0.19, "unenhanced_sommerfeld_coefficient_mJ_per_K2_per_mol_of_atoms": 0.44, "density_g_per_cm3": 5.2, "volume_Å3_per_atom": 41.19, "magnetic_order": "none", "formation_energy_with_spin_orbit_eV_per_atom": -0.798, "band_gap_with_spin_orbit_eV": 0.0, "states_at_fermi_level_with_spin_orbit_per_eV_per_atom": 0.19, "dimensions_of_bonding": 3, "is_polar": false, "nearest_neighbours_Å": {"Sn–Sn": 2.97, "Ba–Sn": 3.59}, "neighbours": {"Ba1": "4 Sn at 3.59 Å and 8 Ba (4 at 4.09, 2 at 4.30 and 2 at 4.39 Å)", "Ba2": "7 Sn at 3.67 to 3.78 Å and 8 Ba at 4.03 to 4.72 Å", "Ba3": "6 Sn (4 at 3.64, 1 at 3.81 and 1 at 3.89 Å) and 4 Ba (1 at 4.03, 2 at 4.09 and 1 at 4.30 Å)", "Sn1": "2 Sn at 2.97 and 3.01 Å (109° apart) and 7 Ba at 3.64 to 3.73 Å", "Sn2": "1 Sn at 2.97 Å and 8 Ba at 3.59 to 3.89 Å"}, "lowest_mixture_of_other_formulas": [{"formula": "Ba3Sn2", "space_group": "P4_32_12", "share_of_atoms": 0.556, "formation_energy_eV_per_atom": -0.802, "structure_is_from": "the Materials Project"}, {"formula": "BaSn", "space_group": "Cmcm", "share_of_atoms": 0.444, "formation_energy_eV_per_atom": -0.846, "structure_is_from": "the Materials Project"}], "energy_above_that_mixture_meV_per_atom": 27}, "notes_on_the_results": {"notes": ["The relaxed crystal is itself among the listed phases, one from Alexandria.", "No moments survive from a start with parallel spins.", "It has no gap, as the valence and conduction bands overlap, by at least 0.27 eV.", "With spin–orbit coupling it has no gap, as the valence and conduction bands overlap by at least 0.21 eV. Without it there is none, as they overlap by at least 0.27 eV. The two overlaps come from different k-points, so a change in them needn't all be the coupling's."]}, "run_times": {"relaxation_and_ground_state": ["The learned potential PET-MAD, first guess at the structure, which DFT may not use (9 atoms): 12 s on 4 vCPUs (AMD EPYC).", "r²SCAN single point, 2 runs (9 atoms): 12 s (98 k-points, light settings) and 15 s (30 k-points, spin-polarised) on 4 vCPUs (AMD EPYC).", "r²SCAN single point (9 atoms, 98 k-points, spin-polarised, light settings): 9 s on 16 vCPUs (AMD EPYC).", "r²SCAN relaxation, 2 runs (9 atoms): 10 s (240 k-points, 2 steps) and 16 s (120 k-points, 6 steps) on 16 vCPUs (AMD EPYC).", "r²SCAN single point with band energies, 3 runs (9 atoms, 128 k-points): from 8 s (bands at 22 k-points) to 15 s (bands at 183 k-points) on 16 vCPUs (AMD EPYC), summing to 32 s.", "r²SCAN single point with density of states (9 atoms, 64 k-points, 512-point k-mesh for the density of states): 12 s on 16 vCPUs (AMD EPYC).", "r²SCAN+SOC single point with density of states (9 atoms, 64 k-points, 512-point k-mesh for the density of states): 39 s on 16 vCPUs (AMD EPYC).", "r²SCAN+SOC single point with band energies (9 atoms, 64 k-points, bands at 13 k-points): 11 s on 16 vCPUs (AMD EPYC).", "Together these used 37 vCPU-minutes."]}}